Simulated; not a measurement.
{"formula": "TlAuCl3", "space_group": "C2/m", "property": "relaxed structure and formation energy", "method": {"name": "r²SCAN+rVV10", "program": "our DFT code"}, "notes": ["DFT took every step of the relaxation. No distortion of lower symmetry was looked for, except any that an order of spins or orbitals brings, so the crystal may be unstable against one.", "The values with spin–orbit coupling rest on a further run, with no atom moved. All the others leave it out. In our tests on six compounds, our DFT code and VASP differed by 0.01 eV per atom on average in the coupling's effect on the formation energy.", "The hull is built from a list of measured and predicted phases of these elements, in the same method. Most of those were relaxed by a learned potential and then loosely by DFT, which in a few left the potential's cell as it was.", "In our tests the cohesive energies of 22 transition metals missed by 0.4 eV per atom on average, and a compound carries its elements' errors in proportion.", "Without spin–orbit coupling, which lowers free atoms of Tl, Pb, Bi and Po, the cohesive energy is too high.", "A label such as Au1 counts that element's sites, in the structure's order.", "The formation energy is relative to hcp Tl, fcc Au and Cl₂ molecules."], "caution": "Some of these results are doubtful; see the notes after them.", "values": {"formation_energy_eV_per_atom": -0.776, "energy_above_hull_meV_per_atom": 25, "cohesive_energy_eV_per_atom": 2.8, "band_gap_eV": 0.93, "gap_is_direct": false, "least_direct_gap_eV": 1.17, "density_g_per_cm3": 6.2, "volume_Å3_per_atom": 27.19, "magnetic_order": "none", "formation_energy_with_spin_orbit_eV_per_atom": -0.737, "band_gap_with_spin_orbit_eV": 0.83, "least_direct_gap_with_spin_orbit_eV": 1.03, "dimensions_of_bonding": 3, "is_polar": false, "nearest_neighbours_Å": {"Au–Cl": 2.28, "Tl–Cl": 3.18}, "neighbours": {"Tl": "9 Cl at 3.18 to 3.77 Å", "Au1": "4 Cl at 2.30 Å [AuCl₄ square]", "Au2": "2 Cl at 2.28 Å (180° apart)", "Cl1": "1 Au at 2.28 Å and 3 Tl (1 at 3.18 and 2 at 3.41 Å)", "Cl2": "1 Au at 2.30 Å and 3 Tl (1 at 3.27, 1 at 3.31 and 1 at 3.77 Å)"}, "shortest_distances_of_other_pairs_Å": {"Au–Au": 3.51}, "lowest_mixture_of_other_formulas": [{"formula": "TlAuCl4", "space_group": "C2/c", "share_of_atoms": 0.72, "formation_energy_eV_per_atom": -0.794, "structure_is_from": "the Materials Project"}, {"formula": "Tl2Cl3", "space_group": "Pnma", "share_of_atoms": 0.2, "formation_energy_eV_per_atom": -1.147, "structure_is_from": "the Materials Project"}, {"formula": "Au", "share_of_atoms": 0.08}], "energy_above_that_mixture_meV_per_atom": 25}, "structure": {"cell": {"a": 11.693, "b": 6.636, "c": 7.014, "beta": 92.12}, "sites": [["Tl", "4i", 0.3484, 0, 0.2749], ["Au", "2a", 0, 0, 0], ["Au", "2c", 0, 0, 0.5], ["Cl", "4i", 0.1831, 0, 0.6248], ["Cl", "8j", 0.1196, 0.2455, 0.1259]], "relaxed_in": "r²SCAN+rVV10", "before_relaxation": {"source": "a calculated one from the Alexandria database", "space_group": "P-1", "cell": {"a": 6.775, "b": 6.889, "c": 7.84, "alpha": 89.17, "beta": 89.02, "gamma": 61.92}, "sites": [["Tl", "2i", 0.3175, 0.3572, 0.2661], ["Au", "1a", 0, 0, 0], ["Au", "1b", 0, 0, 0.5], ["Cl", "2i", 0.1265, 0.2339, 0.884], ["Cl", "2i", 0.1812, 0.6485, 0.6099], ["Cl", "2i", 0.355, 0.7765, 0.1059]]}}, "notes_on_the_results": {"notes": ["The crystal's relaxation began in space group P-1 with 10 atoms in the primitive cell, and ended within 0.03 Å of the higher symmetry of space group C2/m.", "Through its 9 Cl, Tl shares a face with 1 Tl, edges with 4 Tl and 3 Au, and corners with 6 Tl and 3 Au. Through its 4 Cl, Au1 shares edges with 6 Tl. Through its 2 Cl, Au2 shares corners with 6 Tl.", "Another structure of this formula, one built by analogy with a form of KAuCl₃, in space group P2_1/c, lies 18 meV per atom below the crystal. That structure has a formation energy of −0.793 eV per atom and 27.5 Å³ per atom, and is listed with 20 atoms in its primitive cell. On its own mesh of k-points, that structure's gap is 0.8 eV in r²SCAN+rVV10 (a full calculation, which looks between those k-points, may find it up to 1 eV narrower, or closed).", "No moments survive from a start with parallel spins.", "The band gap is indirect, from the zone-boundary point k = (1, 0, 0) to the zone-boundary point k = (0.5, 0.5, 0). The least direct gap lies at the zone-boundary point k = (0.5, 0.5, 0). Here k is in the reciprocal axes of the conventional cell.", "In our tests on compounds of Rh, Ir, Pd, Pt or Au with oxygen or a halogen, so narrow a gap in r²SCAN+rVV10 was typically 45 to 65% narrower than HSE06's, which may itself be too wide."], "on_the_method": {"known_error": "On compounds with a large volume per atom in our tests, it missed measured formation enthalpies by 0.06 eV per atom and volumes by 1.7% on average. Its competing phases and elements may have used any of our builds. Put on one zero, their energies agreed within 0.13 meV per atom in nine of ten, but about one magnetic run in fifty ended in another state."}}, "run_times": {"relaxation_and_ground_state": ["The learned potential PET-MAD, first guess at the structure, which DFT may not use (10 atoms): 15 s on 4 vCPUs (Intel Xeon).", "Our DFT code, r²SCAN+rVV10 single point, 2 runs (10 atoms, 48 k-points, spin-polarised): 4 to 13 s each on 16 vCPUs.", "Our DFT code, r²SCAN+rVV10 single point (10 atoms, 3×3×3 k-mesh): 8 s on 4 vCPUs (Intel Xeon).", "Our DFT code, r²SCAN+rVV10 relaxation, 7 runs (10 atoms): from 4 s (48 k-points, 2 steps) to 57 s (80 k-points, 19 steps) on 16 vCPUs, summing to 2.4 min.", "Our DFT code, r²SCAN+rVV10 single point with band energies, 2 runs (10 atoms, 48 k-points): 9 s (bands at 51 k-points) and 16 s (bands at 144 k-points) on 16 vCPUs (Intel Xeon).", "Our DFT code, r²SCAN+rVV10+SOC single point with band energies (10 atoms, 3×3×3 k-mesh, bands at 13 k-points): 15 s on 16 vCPUs (Intel Xeon).", "Together these used 54 vCPU-minutes."]}}